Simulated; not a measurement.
{"material": "amorphous Al₀.₈La₀.₂O₁.₅ on 4H-SiC", "family": "amorphous insulators on GaN and silicon carbide", "design": {"channel": "4H-SiC", "host": "Al", "guest": "La", "share": 0.2, "nitrogen": 0}, "what": "one periodic stack of amorphous Al₀.₈La₀.₂O₁.₅ and 4H-SiC(0001), with two interfaces", "formula": "Al35La9C120H24O78Si120", "method": "Quenched from the melt with the learned potential PET-MAD, and partly relaxed in r²SCAN with the channel's inner planes held. The barriers use this stack's line-up, HSE06 edges for the channel, and dielectric-dependent PBE0 edges for the vibrating glass. The channel is two mirrored halves, whose backs are capped with hydrogen and face each other across a gap.", "check_against_measurements": {"summary": "Barriers for holes were compared with 18 photoemission values from three groups, mostly of simple oxides on GaN. A change of insulator within one group's values was 0.63 eV off, against 1.03 eV for predicting no change, but among the metal oxides alone it was hardly better than predicting no change. Barriers for electrons failed the same check (1.6 eV off, no better than no change), and oxynitrides, the interface's own dipole and the other properties are unchecked.", "properties": {"barrier for holes": {"bar": "missed, with an error in a change of 0.63 eV, where 0.5 was allowed and predicting no change gives 1.03", "least_change_taken_as_resolved": "0.65 eV"}}, "failed": {"barrier for electrons": "an error in a change of 1.63 eV, against a bar of 0.50 and 1.60 for predicting no change"}}, "known_limit": "Against 12 measured cases on GaN and SiC, ten of this method's conduction edges were within about 0.8 eV, as often high as low. MgO's was about 3 eV too low, and that of an oxide of Al and Ti 1.5 eV too high. So a change in the barrier for electrons between insulators was no better than predicting none.", "caveats": ["By our own rule, a cell is partly crystallised if its cations' strongest Bragg peak is over half a perfect crystal's. Glassy ones have 0.15 to 0.4 of it, and some lie between.", "The hybrid's gaps of these glasses can miss those of real films by about 2 eV either way. Silica's is 9.9 eV against a measured 8.9 (Afanas'ev and Stesmans, 2000), and MgO's barriers on GaN are 2.3 eV for holes and 0.1 for electrons, against a measured 1.2 and 2.8 (Supardan and colleagues, 2019)."], "against_photoemission": "This very pair wasn't compared. In the check's Al₂O₃ on 4H-SiC, the insulator's conduction edge over the channel's valence edge is 0.82 eV below one group's measured value, and the barrier for holes is 0.71 eV above one group's measured value. This design may miss by another amount.", "quench_ps": 13.8, "partly_crystallised": false, "strongest_bragg_peak_of_the_cations": 0.275, "barriers_ev": {"electrons": 1.078, "holes": 2.509}, "r2scan_gap_at_one_k_point_ev": 3.003, "largest_force_left_ev_angstrom": 0.061, "structure_from_learned_potential": {"lattice_angstrom": [[9.228, 5.328, 0.0], [-9.228, 5.328, 0.0], [0.0, 0.0, 45.648]], "sites_fractional": [["Si", 0.0008, 0.505, 0.6013], ["Si", 0.1646, 0.8353, 0.6002], ["Si", 0.9992, 0.0004, 0.5991], ["Si", 0.1645, 0.3369, 0.5995], ["Si", 0.3348, 0.6721, 0.6036], ["Si", 0.3283, 0.1696, 0.5989], ["Si", 0.4974, 0.4997, 0.5983], ["Si", 0.6655, 0.837, 0.5996], ["Si", 0.499, 0.0066, 0.6009], ["Si", 0.6663, 0.3383, 0.5997], ["Si", 0.8306, 0.6679, 0.6004], ["Si", 0.8334, 0.168, 0.6001], ["C", 0.1682, 0.6697, 0.5875], ["C", 0.331, 0.0025, 0.5871], ["C", 0.1633, 0.1692, 0.5856], ["C", 0.3322, 0.5048, 0.5867], ["C", 0.4984, 0.838, 0.5877], ["C", 0.4981, 0.3333, 0.5854], ["C", 0.665, 0.6685, 0.5869], ["C", 0.8328, 0.0014, 0.5856], ["C", 0.6665, 0.1701, 0.5869], ["C", 0.8337, 0.5031, 0.5867], ["C", 0.9982, 0.8333, 0.5862], ["C", 0.9984, 0.3375, 0.5872], ["Si", 0.1672, 0.667, 0.5457], ["Si", 0.3329, 0.0001, 0.5452], ["Si", 0.166, 0.1672, 0.5447], ["Si", 0.3329, 0.5014, 0.5453], ["Si", 0.4992, 0.834, 0.5457], ["Si", 0.4996, 0.333, 0.5446], ["Si", 0.6667, 0.6672, 0.5451], ["Si", 0.8332, 0.0002, 0.5448], ["Si", 0.6665, 0.1669, 0.5453], ["Si", 0.8338, 0.5006, 0.5452], ["Si", 0.9995, 0.8329, 0.545], ["Si", 0.9997, 0.3343, 0.5454], ["C", 0.1667, 0.5, 0.5315], ["C", 0.3333, 0.8333, 0.5315], ["C", 0.1667, 1.0, 0.5315], ["C", 0.3333, 0.3333, 0.5315], ["C", 0.5, 0.6667, 0.5315], ["C", 0.5, 0.1667, 0.5315], ["C", 0.6667, 0.5, 0.5315], ["C", 0.8333, 0.8333, 0.5315], ["C", 0.6667, 1.0, 0.5315], ["C", 0.8333, 0.3333, 0.5315], ["C", 0.0, 0.6667, 0.5315], ["C", 0.0, 0.1667, 0.5315], ["Si", 0.1667, 0.5, 0.49], ["Si", 0.3333, 0.8333, 0.49], ["Si", 0.1667, 1.0, 0.49], ["Si", 0.3333, 0.3333, 0.49], ["Si", 0.5, 0.6667, 0.49], ["Si", 0.5, 0.1667, 0.49], ["Si", 0.6667, 0.5, 0.49], ["Si", 0.8333, 0.8333, 0.49], ["Si", 0.6667, 1.0, 0.49], ["Si", 0.8333, 0.3333, 0.49], ["Si", 0.0, 0.6667, 0.49], ["Si", 0.0, 0.1667, 0.49], ["C", 0.1667, 0.6667, 0.4762], ["C", 0.3333, 0.0, 0.4762], ["C", 0.1667, 0.1667, 0.4762], ["C", 0.3333, 0.5, 0.4762], ["C", 0.5, 0.8333, 0.4762], ["C", 0.5, 0.3333, 0.4762], ["C", 0.6667, 0.6667, 0.4762], ["C", 0.8333, 0.0, 0.4762], ["C", 0.6667, 0.1667, 0.4762], ["C", 0.8333, 0.5, 0.4762], ["C", 0.0, 0.8333, 0.4762], ["C", 0.0, 0.3333, 0.4762], ["Si", 0.1667, 0.6667, 0.4349], ["Si", 0.3333, 0.0, 0.4349], ["Si", 0.1667, 0.1667, 0.4349], ["Si", 0.3333, 0.5, 0.4349], ["Si", 0.5, 0.8333, 0.4349], ["Si", 0.5, 0.3333, 0.4349], ["Si", 0.6667, 0.6667, 0.4349], ["Si", 0.8333, 0.0, 0.4349], ["Si", 0.6667, 0.1667, 0.4349], ["Si", 0.8333, 0.5, 0.4349], ["Si", 0.0, 0.8333, 0.4349], ["Si", 0.0, 0.3333, 0.4349], ["C", 1.0, 0.5, 0.4212], ["C", 0.1667, 0.8333, 0.4212], ["C", 0.0, 0.0, 0.4212], ["C", 0.1667, 0.3333, 0.4212], ["C", 0.3333, 0.6667, 0.4212], ["C", 0.3333, 0.1667, 0.4212], ["C", 0.5, 0.5, 0.4212], ["C", 0.6667, 0.8333, 0.4212], ["C", 0.5, 1.0, 0.4212], ["C", 0.6667, 0.3333, 0.4212], ["C", 0.8333, 0.6667, 0.4212], ["C", 0.8333, 0.1667, 0.4212], ["Si", 1.0, 0.5, 0.3797], ["Si", 0.1667, 0.8333, 0.3797], ["Si", 0.0, 0.0, 0.3797], ["Si", 0.1667, 0.3333, 0.3797], ["Si", 0.3333, 0.6667, 0.3797], ["Si", 0.3333, 0.1667, 0.3797], ["Si", 0.5, 0.5, 0.3797], ["Si", 0.6667, 0.8333, 0.3797], ["Si", 0.5, 1.0, 0.3797], ["Si", 0.6667, 0.3333, 0.3797], ["Si", 0.8333, 0.6667, 0.3797], ["Si", 0.8333, 0.1667, 0.3797], ["C", 0.1667, 0.6667, 0.3659], ["C", 0.3333, 0.0, 0.3659], ["C", 0.1667, 0.1667, 0.3659], ["C", 0.3333, 0.5, 0.3659], ["C", 0.5, 0.8333, 0.3659], ["C", 0.5, 0.3333, 0.3659], ["C", 0.6667, 0.6667, 0.3659], ["C", 0.8333, 0.0, 0.3659], ["C", 0.6667, 0.1667, 0.3659], ["C", 0.8333, 0.5, 0.3659], ["C", 0.0, 0.8333, 0.3659], ["C", 0.0, 0.3333, 0.3659], ["H", 0.1667, 0.6667, 0.3424], ["H", 0.3333, 0.0, 0.3424], ["H", 0.1667, 0.1667, 0.3424], ["H", 0.3333, 0.5, 0.3424], ["H", 0.5, 0.8333, 0.3424], ["H", 0.5, 0.3333, 0.3424], ["H", 0.6667, 0.6667, 0.3424], ["H", 0.8333, 0.0, 0.3424], ["H", 0.6667, 0.1667, 0.3424], ["H", 0.8333, 0.5, 0.3424], ["H", 0.0, 0.8333, 0.3424], ["H", 0.0, 0.3333, 0.3424], ["Si", 0.008, 0.5106, 0.998], ["Si", 0.167, 0.8423, 0.001], ["Si", 0.0002, 0.0041, 0.0007], ["Si", 0.1641, 0.3363, 0.0006], ["Si", 0.3375, 0.6684, 0.0026], ["Si", 0.3336, 0.1701, 0.002], ["Si", 0.4947, 0.496, 0.0004], ["Si", 0.667, 0.8385, 0.0003], ["Si", 0.4967, 0.9953, 0.9995], ["Si", 0.6658, 0.3359, 0.9987], ["Si", 0.8309, 0.6686, 0.9982], ["Si", 0.8354, 0.1715, 0.9989], ["C", 0.1703, 0.6748, 0.0134], ["C", 0.3338, 0.0038, 0.0142], ["C", 0.1665, 0.1703, 0.0142], ["C", 0.3314, 0.4988, 0.015], ["C", 0.5016, 0.8344, 0.0154], ["C", 0.5009, 0.3347, 0.0145], ["C", 0.6637, 0.6669, 0.0124], ["C", 0.8346, 0.0044, 0.0136], ["C", 0.6658, 0.1675, 0.012], ["C", 0.836, 0.5032, 0.0118], ["C", 0.9974, 0.8351, 0.0137], ["C", 0.9994, 0.3393, 0.0131], ["Si", 0.1668, 0.6681, 0.0552], ["Si", 0.3336, 0.0005, 0.0555], ["Si", 0.1666, 0.1674, 0.0555], ["Si", 0.3332, 0.4995, 0.0558], ["Si", 0.5006, 0.8337, 0.0558], ["Si", 0.5004, 0.3336, 0.0555], ["Si", 0.6661, 0.6666, 0.0546], ["Si", 0.8334, 0.0009, 0.0551], ["Si", 0.6667, 0.1668, 0.0543], ["Si", 0.834, 0.5004, 0.0542], ["Si", 0.9991, 0.8332, 0.0552], ["Si", 0.9994, 0.3345, 0.0548], ["C", 0.1667, 0.5, 0.0688], ["C", 0.3333, 0.8333, 0.0688], ["C", 0.1667, 1.0, 0.0688], ["C", 0.3333, 0.3333, 0.0688], ["C", 0.5, 0.6667, 0.0688], ["C", 0.5, 0.1667, 0.0688], ["C", 0.6667, 0.5, 0.0688], ["C", 0.8333, 0.8333, 0.0688], ["C", 0.6667, 1.0, 0.0688], ["C", 0.8333, 0.3333, 0.0688], ["C", 0.0, 0.6667, 0.0688], ["C", 0.0, 0.1667, 0.0688], ["Si", 0.1667, 0.5, 0.1103], ["Si", 0.3333, 0.8333, 0.1103], ["Si", 0.1667, 1.0, 0.1103], ["Si", 0.3333, 0.3333, 0.1103], ["Si", 0.5, 0.6667, 0.1103], ["Si", 0.5, 0.1667, 0.1103], ["Si", 0.6667, 0.5, 0.1103], ["Si", 0.8333, 0.8333, 0.1103], ["Si", 0.6667, 1.0, 0.1103], ["Si", 0.8333, 0.3333, 0.1103], ["Si", 0.0, 0.6667, 0.1103], ["Si", 0.0, 0.1667, 0.1103], ["C", 0.1667, 0.6667, 0.1241], ["C", 0.3333, 0.0, 0.1241], ["C", 0.1667, 0.1667, 0.1241], ["C", 0.3333, 0.5, 0.1241], ["C", 0.5, 0.8333, 0.1241], ["C", 0.5, 0.3333, 0.1241], ["C", 0.6667, 0.6667, 0.1241], ["C", 0.8333, 0.0, 0.1241], ["C", 0.6667, 0.1667, 0.1241], ["C", 0.8333, 0.5, 0.1241], ["C", 0.0, 0.8333, 0.1241], ["C", 0.0, 0.3333, 0.1241], ["Si", 0.1667, 0.6667, 0.1655], ["Si", 0.3333, 0.0, 0.1655], ["Si", 0.1667, 0.1667, 0.1655], ["Si", 0.3333, 0.5, 0.1655], ["Si", 0.5, 0.8333, 0.1655], ["Si", 0.5, 0.3333, 0.1655], ["Si", 0.6667, 0.6667, 0.1655], ["Si", 0.8333, 0.0, 0.1655], ["Si", 0.6667, 0.1667, 0.1655], ["Si", 0.8333, 0.5, 0.1655], ["Si", 0.0, 0.8333, 0.1655], ["Si", 0.0, 0.3333, 0.1655], ["C", 1.0, 0.5, 0.1791], ["C", 0.1667, 0.8333, 0.1791], ["C", 0.0, 0.0, 0.1791], ["C", 0.1667, 0.3333, 0.1791], ["C", 0.3333, 0.6667, 0.1791], ["C", 0.3333, 0.1667, 0.1791], ["C", 0.5, 0.5, 0.1791], ["C", 0.6667, 0.8333, 0.1791], ["C", 0.5, 1.0, 0.1791], ["C", 0.6667, 0.3333, 0.1791], ["C", 0.8333, 0.6667, 0.1791], ["C", 0.8333, 0.1667, 0.1791], ["Si", 1.0, 0.5, 0.2206], ["Si", 0.1667, 0.8333, 0.2206], ["Si", 0.0, 0.0, 0.2206], ["Si", 0.1667, 0.3333, 0.2206], ["Si", 0.3333, 0.6667, 0.2206], ["Si", 0.3333, 0.1667, 0.2206], ["Si", 0.5, 0.5, 0.2206], ["Si", 0.6667, 0.8333, 0.2206], ["Si", 0.5, 1.0, 0.2206], ["Si", 0.6667, 0.3333, 0.2206], ["Si", 0.8333, 0.6667, 0.2206], ["Si", 0.8333, 0.1667, 0.2206], ["C", 0.1667, 0.6667, 0.2344], ["C", 0.3333, 0.0, 0.2344], ["C", 0.1667, 0.1667, 0.2344], ["C", 0.3333, 0.5, 0.2344], ["C", 0.5, 0.8333, 0.2344], ["C", 0.5, 0.3333, 0.2344], ["C", 0.6667, 0.6667, 0.2344], ["C", 0.8333, 0.0, 0.2344], ["C", 0.6667, 0.1667, 0.2344], ["C", 0.8333, 0.5, 0.2344], ["C", 0.0, 0.8333, 0.2344], ["C", 0.0, 0.3333, 0.2344], ["H", 0.1667, 0.6667, 0.2579], ["H", 0.3333, 0.0, 0.2579], ["H", 0.1667, 0.1667, 0.2579], ["H", 0.3333, 0.5, 0.2579], ["H", 0.5, 0.8333, 0.2579], ["H", 0.5, 0.3333, 0.2579], ["H", 0.6667, 0.6667, 0.2579], ["H", 0.8333, 0.0, 0.2579], ["H", 0.6667, 0.1667, 0.2579], ["H", 0.8333, 0.5, 0.2579], ["H", 0.0, 0.8333, 0.2579], ["H", 0.0, 0.3333, 0.2579], ["O", 0.9697, 0.3784, 0.7039], ["La", 0.6477, 0.4819, 0.7568], ["Al", 0.4782, 0.8202, 0.7928], ["Al", 0.704, 0.0437, 0.7545], ["O", 0.1828, 0.4301, 0.9162], ["O", 0.1713, 0.8315, 0.7392], ["O", 0.0914, 0.0275, 0.8323], ["O", 0.4772, 0.6509, 0.9235], ["La", 0.5326, 0.8857, 0.6766], ["Al", 0.1652, 0.0246, 0.9471], ["O", 0.593, 0.6229, 0.7217], ["O", 0.8432, 0.8527, 0.7878], ["O", 0.1811, 0.0679, 0.9103], ["O", 0.6663, 0.1613, 0.6847], ["O", 0.6203, 0.953, 0.9178], ["Al", 0.7758, 0.6152, 0.8618], ["O", 0.0436, 0.5371, 0.9621], ["O", 0.3508, 0.8493, 0.7732], ["La", 0.4156, 0.505, 0.8199], ["O", 0.1423, 0.0365, 0.7672], ["Al", 0.3279, 0.5, 0.9447], ["O", 0.8446, 0.7901, 0.8487], ["Al", 0.9942, 0.5536, 0.8919], ["O", 0.8274, 0.6721, 0.9629], ["O", 0.4748, 0.9596, 0.9653], ["O", 0.8375, 0.1541, 0.6355], ["La", 0.1709, 0.4898, 0.6794], ["O", 0.6859, 0.1882, 0.7406], ["O", 0.9131, 0.3901, 0.9102], ["O", 0.0077, 0.5248, 0.6375], ["O", 0.6838, 0.0079, 0.8599], ["O", 0.3259, 0.052, 0.8011], ["O", 0.0821, 0.5629, 0.8078], ["Al", 0.325, 0.3373, 0.6504], ["O", 0.0036, 0.69, 0.9162], ["La", 0.4341, 0.8131, 0.8745], ["O", 0.1741, 0.3407, 0.6355], ["Al", 0.5165, 0.1824, 0.7177], ["Al", 0.5697, 0.1927, 0.6577], ["O", 0.8503, 0.8773, 0.9182], ["Al", 0.2146, 0.4532, 0.8786], ["O", 0.4965, 0.0261, 0.6373], ["Al", 0.3444, 0.8408, 0.7341], ["O", 0.6778, 0.8511, 0.6355], ["O", 0.9144, 0.1421, 0.8229], ["O", 0.8779, 0.0615, 0.7447], ["Al", 0.9464, 0.8577, 0.8167], ["O", 0.1485, 0.8307, 0.6364], ["Al", 0.098, 0.2034, 0.8225], ["O", 0.0108, 0.7119, 0.6881], ["O", 0.4313, 0.2301, 0.7458], ["O", 0.1632, 0.35, 0.9645], ["Al", 0.3538, 0.1889, 0.8957], ["O", 0.3441, 0.6885, 0.7159], ["O", 0.6666, 0.8587, 0.9647], ["Al", 0.9219, 0.0152, 0.7095], ["Al", 0.4786, 0.8206, 0.9428], ["Al", 0.7912, 0.9919, 0.9377], ["O", 0.4053, 0.9856, 0.7086], ["Al", 0.262, 0.0182, 0.8374], ["O", 0.315, 0.1774, 0.6349], ["Al", 0.5205, 0.5502, 0.8995], ["O", 0.8343, 0.6612, 0.6367], ["O", 0.4166, 0.3695, 0.9127], ["O", 0.3492, 0.6574, 0.9669], ["O", 0.7823, 0.9604, 0.6849], ["O", 0.6455, 0.3391, 0.9635], ["Al", 0.9952, 0.7369, 0.7254], ["Al", 0.2078, 0.9054, 0.777], ["Al", 0.6386, 0.3626, 0.8222], ["O", 0.0502, 0.783, 0.8004], ["O", 0.9119, 0.1497, 0.9137], ["Al", 0.3272, 0.198, 0.7795], ["O", 0.4949, 0.1902, 0.9163], ["La", 0.9337, 0.0211, 0.8762], ["O", 0.4875, 0.4794, 0.6338], ["O", 0.9275, 0.5897, 0.8594], ["O", 0.8529, 0.1756, 0.9626], ["Al", 0.0055, 0.3184, 0.9353], ["O", 0.0835, 0.1146, 0.6914], ["O", 0.9339, 0.8659, 0.7265], ["O", 0.3434, 0.683, 0.6394], ["O", 0.7109, 0.6022, 0.8991], ["O", 0.9113, 0.5982, 0.7508], ["O", 0.6455, 0.9982, 0.7922], ["La", 0.2058, 0.01, 0.6787], ["O", 0.3717, 0.1607, 0.8596], ["Al", 0.8445, 0.0042, 0.649], ["O", 0.4076, 0.5579, 0.8711], ["Al", 0.8469, 0.715, 0.9263], ["O", 0.3576, 0.4289, 0.6831], ["Al", 0.9599, 0.5914, 0.788], ["O", 0.3273, 0.1661, 0.9649], ["O", 0.0133, 0.0132, 0.9648], ["Al", 0.7892, 0.2981, 0.7096], ["La", 0.6163, 0.5231, 0.6789], ["O", 0.3055, 0.7735, 0.9217], ["O", 0.4539, 0.22, 0.6818], ["O", 0.6612, 0.3426, 0.6356], ["O", 0.2331, 0.2867, 0.7961], ["Al", 0.4889, 0.3095, 0.9448], ["Al", 0.9559, 0.9607, 0.761], ["O", 0.4338, 0.7435, 0.8273], ["Al", 0.9941, 0.6736, 0.6513], ["O", 0.5727, 0.8893, 0.7351], ["Al", 0.4964, 0.6971, 0.7372], ["O", 0.4797, 0.6669, 0.7751], ["O", 0.6156, 0.48, 0.847], ["O", 0.7815, 0.4921, 0.8], ["O", 0.4977, 0.345, 0.7977], ["O", 0.1613, 0.8589, 0.9637], ["O", 0.1641, 0.31, 0.8545], ["O", 0.6843, 0.2355, 0.8349], ["O", 0.1514, 0.5783, 0.8708], ["O", 0.6859, 0.3915, 0.7115], ["Al", 0.1443, 0.7102, 0.9417], ["O", 0.4633, 0.4609, 0.9646], ["Al", 0.7332, 0.1026, 0.8258], ["Al", 0.1087, 0.6617, 0.8396], ["La", 0.6909, 0.1839, 0.8962], ["O", 0.2315, 0.846, 0.8488], ["O", 0.9921, 0.9949, 0.635]]}, "structure_after_r2scan": {"lattice_angstrom": [[9.228, 5.328, 0.0], [-9.228, 5.328, 0.0], [0.0, 0.0, 45.648]], "sites_fractional": [["Si", 0.0011, 0.5009, 0.601], ["Si", 0.1646, 0.8322, 0.6002], ["Si", 0.0002, 0.9983, 0.5991], ["Si", 0.1644, 0.3342, 0.5992], ["Si", 0.3355, 0.6689, 0.6036], ["Si", 0.3296, 0.1668, 0.599], ["Si", 0.4983, 0.4977, 0.5985], ["Si", 0.6665, 0.8347, 0.5994], ["Si", 0.4993, 0.0016, 0.6007], ["Si", 0.6667, 0.3341, 0.6], ["Si", 0.8315, 0.6649, 0.6009], ["Si", 0.8339, 0.165, 0.6002], ["C", 0.1686, 0.6671, 0.5874], ["C", 0.3316, 0.9997, 0.5873], ["C", 0.1646, 0.167, 0.5856], ["C", 0.3328, 0.5022, 0.5867], ["C", 0.4989, 0.8346, 0.5875], ["C", 0.4994, 0.3314, 0.5857], ["C", 0.6661, 0.6664, 0.5871], ["C", 0.8336, 0.9993, 0.5854], ["C", 0.6667, 0.1668, 0.587], ["C", 0.8334, 0.4999, 0.5869], ["C", 0.9984, 0.831, 0.5863], ["C", 0.9984, 0.3343, 0.5869], ["Si", 0.1674, 0.6666, 0.5458], ["Si", 0.3329, 0.9997, 0.5453], ["Si", 0.1661, 0.1667, 0.5447], ["Si", 0.333, 0.501, 0.5454], ["Si", 0.4993, 0.8333, 0.5457], ["Si", 0.4998, 0.3326, 0.5448], ["Si", 0.667, 0.6667, 0.5453], ["Si", 0.8333, 0.9999, 0.5448], ["Si", 0.6667, 0.1665, 0.5454], ["Si", 0.8335, 0.5, 0.5454], ["Si", 0.9993, 0.8324, 0.5451], ["Si", 0.9996, 0.3337, 0.5453], ["C", 0.1667, 0.5, 0.5315], ["C", 0.3333, 0.8333, 0.5315], ["C", 0.1667, 1.0, 0.5315], ["C", 0.3333, 0.3333, 0.5315], ["C", 0.5, 0.6667, 0.5315], ["C", 0.5, 0.1667, 0.5315], ["C", 0.6667, 0.5, 0.5315], ["C", 0.8333, 0.8333, 0.5315], ["C", 0.6667, 1.0, 0.5315], ["C", 0.8333, 0.3333, 0.5315], ["C", 0.0, 0.6667, 0.5315], ["C", 0.0, 0.1667, 0.5315], ["Si", 0.1667, 0.5, 0.49], ["Si", 0.3333, 0.8333, 0.49], ["Si", 0.1667, 1.0, 0.49], ["Si", 0.3333, 0.3333, 0.49], ["Si", 0.5, 0.6667, 0.49], ["Si", 0.5, 0.1667, 0.49], ["Si", 0.6667, 0.5, 0.49], ["Si", 0.8333, 0.8333, 0.49], ["Si", 0.6667, 1.0, 0.49], ["Si", 0.8333, 0.3333, 0.49], ["Si", 0.0, 0.6667, 0.49], ["Si", 0.0, 0.1667, 0.49], ["C", 0.1667, 0.6667, 0.4762], ["C", 0.3333, 0.0, 0.4762], ["C", 0.1667, 0.1667, 0.4762], ["C", 0.3333, 0.5, 0.4762], ["C", 0.5, 0.8333, 0.4762], ["C", 0.5, 0.3333, 0.4762], ["C", 0.6667, 0.6667, 0.4762], ["C", 0.8333, 0.0, 0.4762], ["C", 0.6667, 0.1667, 0.4762], ["C", 0.8333, 0.5, 0.4762], ["C", 0.0, 0.8333, 0.4762], ["C", 0.0, 0.3333, 0.4762], ["Si", 0.1667, 0.6667, 0.4349], ["Si", 0.3333, 0.0, 0.4349], ["Si", 0.1667, 0.1667, 0.4349], ["Si", 0.3333, 0.5, 0.4349], ["Si", 0.5, 0.8333, 0.4349], ["Si", 0.5, 0.3333, 0.4349], ["Si", 0.6667, 0.6667, 0.4349], ["Si", 0.8333, 0.0, 0.4349], ["Si", 0.6667, 0.1667, 0.4349], ["Si", 0.8333, 0.5, 0.4349], ["Si", 0.0, 0.8333, 0.4349], ["Si", 0.0, 0.3333, 0.4349], ["C", 1.0, 0.5, 0.4212], ["C", 0.1667, 0.8333, 0.4212], ["C", 0.0, 0.0, 0.4212], ["C", 0.1667, 0.3333, 0.4212], ["C", 0.3333, 0.6667, 0.4212], ["C", 0.3333, 0.1667, 0.4212], ["C", 0.5, 0.5, 0.4212], ["C", 0.6667, 0.8333, 0.4212], ["C", 0.5, 1.0, 0.4212], ["C", 0.6667, 0.3333, 0.4212], ["C", 0.8333, 0.6667, 0.4212], ["C", 0.8333, 0.1667, 0.4212], ["Si", 1.0, 0.5, 0.3797], ["Si", 0.1667, 0.8333, 0.3797], ["Si", 0.0, 0.0, 0.3797], ["Si", 0.1667, 0.3333, 0.3797], ["Si", 0.3333, 0.6667, 0.3797], ["Si", 0.3333, 0.1667, 0.3797], ["Si", 0.5, 0.5, 0.3797], ["Si", 0.6667, 0.8333, 0.3797], ["Si", 0.5, 1.0, 0.3797], ["Si", 0.6667, 0.3333, 0.3797], ["Si", 0.8333, 0.6667, 0.3797], ["Si", 0.8333, 0.1667, 0.3797], ["C", 0.1667, 0.6667, 0.3659], ["C", 0.3333, 0.0, 0.3659], ["C", 0.1667, 0.1667, 0.3659], ["C", 0.3333, 0.5, 0.3659], ["C", 0.5, 0.8333, 0.3659], ["C", 0.5, 0.3333, 0.3659], ["C", 0.6667, 0.6667, 0.3659], ["C", 0.8333, 0.0, 0.3659], ["C", 0.6667, 0.1667, 0.3659], ["C", 0.8333, 0.5, 0.3659], ["C", 0.0, 0.8333, 0.3659], ["C", 0.0, 0.3333, 0.3659], ["H", 0.1667, 0.6667, 0.3424], ["H", 0.3333, 0.0, 0.3424], ["H", 0.1667, 0.1667, 0.3424], ["H", 0.3333, 0.5, 0.3424], ["H", 0.5, 0.8333, 0.3424], ["H", 0.5, 0.3333, 0.3424], ["H", 0.6667, 0.6667, 0.3424], ["H", 0.8333, 0.0, 0.3424], ["H", 0.6667, 0.1667, 0.3424], ["H", 0.8333, 0.5, 0.3424], ["H", 0.0, 0.8333, 0.3424], ["H", 0.0, 0.3333, 0.3424], ["Si", 0.0082, 0.5083, 0.9983], ["Si", 0.1669, 0.8383, 0.0012], ["Si", 0.0002, 0.001, 0.0006], ["Si", 0.1636, 0.3336, 0.001], ["Si", 0.338, 0.6655, 0.0026], ["Si", 0.3336, 0.1669, 0.002], ["Si", 0.4943, 0.4924, 0.0002], ["Si", 0.6669, 0.8348, 0.0005], ["Si", 0.4968, 0.9926, 0.9995], ["Si", 0.6664, 0.3336, 0.9991], ["Si", 0.8312, 0.665, 0.9984], ["Si", 0.8357, 0.1681, 0.9986], ["C", 0.1714, 0.6724, 0.0136], ["C", 0.3339, 0.001, 0.0142], ["C", 0.1665, 0.1677, 0.0142], ["C", 0.3315, 0.4964, 0.015], ["C", 0.5019, 0.8321, 0.0154], ["C", 0.5006, 0.3319, 0.0146], ["C", 0.6638, 0.6638, 0.0124], ["C", 0.8346, 0.0015, 0.0136], ["C", 0.6663, 0.1649, 0.0119], ["C", 0.8361, 0.5007, 0.0122], ["C", 0.9976, 0.8324, 0.0137], ["C", 0.9988, 0.3365, 0.0132], ["Si", 0.1672, 0.6679, 0.0552], ["Si", 0.3336, 0.0, 0.0554], ["Si", 0.1665, 0.167, 0.0554], ["Si", 0.3332, 0.4991, 0.0557], ["Si", 0.5006, 0.8332, 0.0557], ["Si", 0.5001, 0.333, 0.0555], ["Si", 0.6658, 0.6658, 0.0545], ["Si", 0.8335, 0.0004, 0.055], ["Si", 0.6668, 0.1662, 0.0542], ["Si", 0.834, 0.4999, 0.0542], ["Si", 0.9991, 0.8328, 0.0551], ["Si", 0.9991, 0.334, 0.0548], ["C", 0.1667, 0.5, 0.0688], ["C", 0.3333, 0.8333, 0.0688], ["C", 0.1667, 1.0, 0.0688], ["C", 0.3333, 0.3333, 0.0688], ["C", 0.5, 0.6667, 0.0688], ["C", 0.5, 0.1667, 0.0688], ["C", 0.6667, 0.5, 0.0688], ["C", 0.8333, 0.8333, 0.0688], ["C", 0.6667, 1.0, 0.0688], ["C", 0.8333, 0.3333, 0.0688], ["C", 0.0, 0.6667, 0.0688], ["C", 0.0, 0.1667, 0.0688], ["Si", 0.1667, 0.5, 0.1103], ["Si", 0.3333, 0.8333, 0.1103], ["Si", 0.1667, 1.0, 0.1103], ["Si", 0.3333, 0.3333, 0.1103], ["Si", 0.5, 0.6667, 0.1103], ["Si", 0.5, 0.1667, 0.1103], ["Si", 0.6667, 0.5, 0.1103], ["Si", 0.8333, 0.8333, 0.1103], ["Si", 0.6667, 1.0, 0.1103], ["Si", 0.8333, 0.3333, 0.1103], ["Si", 0.0, 0.6667, 0.1103], ["Si", 0.0, 0.1667, 0.1103], ["C", 0.1667, 0.6667, 0.1241], ["C", 0.3333, 0.0, 0.1241], ["C", 0.1667, 0.1667, 0.1241], ["C", 0.3333, 0.5, 0.1241], ["C", 0.5, 0.8333, 0.1241], ["C", 0.5, 0.3333, 0.1241], ["C", 0.6667, 0.6667, 0.1241], ["C", 0.8333, 0.0, 0.1241], ["C", 0.6667, 0.1667, 0.1241], ["C", 0.8333, 0.5, 0.1241], ["C", 0.0, 0.8333, 0.1241], ["C", 0.0, 0.3333, 0.1241], ["Si", 0.1667, 0.6667, 0.1655], ["Si", 0.3333, 0.0, 0.1655], ["Si", 0.1667, 0.1667, 0.1655], ["Si", 0.3333, 0.5, 0.1655], ["Si", 0.5, 0.8333, 0.1655], ["Si", 0.5, 0.3333, 0.1655], ["Si", 0.6667, 0.6667, 0.1655], ["Si", 0.8333, 0.0, 0.1655], ["Si", 0.6667, 0.1667, 0.1655], ["Si", 0.8333, 0.5, 0.1655], ["Si", 0.0, 0.8333, 0.1655], ["Si", 0.0, 0.3333, 0.1655], ["C", 1.0, 0.5, 0.1791], ["C", 0.1667, 0.8333, 0.1791], ["C", 0.0, 0.0, 0.1791], ["C", 0.1667, 0.3333, 0.1791], ["C", 0.3333, 0.6667, 0.1791], ["C", 0.3333, 0.1667, 0.1791], ["C", 0.5, 0.5, 0.1791], ["C", 0.6667, 0.8333, 0.1791], ["C", 0.5, 1.0, 0.1791], ["C", 0.6667, 0.3333, 0.1791], ["C", 0.8333, 0.6667, 0.1791], ["C", 0.8333, 0.1667, 0.1791], ["Si", 1.0, 0.5, 0.2206], ["Si", 0.1667, 0.8333, 0.2206], ["Si", 0.0, 0.0, 0.2206], ["Si", 0.1667, 0.3333, 0.2206], ["Si", 0.3333, 0.6667, 0.2206], ["Si", 0.3333, 0.1667, 0.2206], ["Si", 0.5, 0.5, 0.2206], ["Si", 0.6667, 0.8333, 0.2206], ["Si", 0.5, 1.0, 0.2206], ["Si", 0.6667, 0.3333, 0.2206], ["Si", 0.8333, 0.6667, 0.2206], ["Si", 0.8333, 0.1667, 0.2206], ["C", 0.1667, 0.6667, 0.2344], ["C", 0.3333, 0.0, 0.2344], ["C", 0.1667, 0.1667, 0.2344], ["C", 0.3333, 0.5, 0.2344], ["C", 0.5, 0.8333, 0.2344], ["C", 0.5, 0.3333, 0.2344], ["C", 0.6667, 0.6667, 0.2344], ["C", 0.8333, 0.0, 0.2344], ["C", 0.6667, 0.1667, 0.2344], ["C", 0.8333, 0.5, 0.2344], ["C", 0.0, 0.8333, 0.2344], ["C", 0.0, 0.3333, 0.2344], ["H", 0.1667, 0.6667, 0.2579], ["H", 0.3333, 0.0, 0.2579], ["H", 0.1667, 0.1667, 0.2579], ["H", 0.3333, 0.5, 0.2579], ["H", 0.5, 0.8333, 0.2579], ["H", 0.5, 0.3333, 0.2579], ["H", 0.6667, 0.6667, 0.2579], ["H", 0.8333, 0.0, 0.2579], ["H", 0.6667, 0.1667, 0.2579], ["H", 0.8333, 0.5, 0.2579], ["H", 0.0, 0.8333, 0.2579], ["H", 0.0, 0.3333, 0.2579], ["O", 0.9774, 0.3507, 0.7052], ["La", 0.6575, 0.4564, 0.7567], ["Al", 0.4895, 0.7929, 0.7928], ["Al", 0.7137, 0.0171, 0.7549], ["O", 0.1876, 0.4102, 0.9159], ["O", 0.1811, 0.8033, 0.7404], ["O", 0.102, 0.0025, 0.8331], ["O", 0.4766, 0.6373, 0.9225], ["La", 0.5348, 0.8643, 0.6761], ["Al", 0.1649, 0.0166, 0.9473], ["O", 0.6016, 0.5966, 0.7213], ["O", 0.8565, 0.8276, 0.7879], ["O", 0.1849, 0.0531, 0.9102], ["O", 0.6736, 0.1392, 0.6848], ["O", 0.6219, 0.9403, 0.9178], ["Al", 0.7825, 0.5929, 0.8623], ["O", 0.0467, 0.5392, 0.963], ["O", 0.362, 0.824, 0.774], ["La", 0.4262, 0.4795, 0.82], ["O", 0.1529, 0.0085, 0.7677], ["Al", 0.3281, 0.4938, 0.9451], ["O", 0.8518, 0.7676, 0.8491], ["Al", 0.0048, 0.5371, 0.8924], ["O", 0.8295, 0.6654, 0.9632], ["O", 0.4751, 0.9555, 0.9653], ["O", 0.8375, 0.1502, 0.6356], ["La", 0.1703, 0.4785, 0.6799], ["O", 0.694, 0.1606, 0.7409], ["O", 0.9189, 0.3734, 0.9108], ["O", 0.0079, 0.5159, 0.6372], ["O", 0.6906, 0.9831, 0.8603], ["O", 0.3359, 0.0259, 0.802], ["O", 0.0888, 0.5333, 0.8082], ["Al", 0.3228, 0.3329, 0.6493], ["O", 0.0053, 0.6742, 0.9159], ["La", 0.4412, 0.7874, 0.8748], ["O", 0.1727, 0.3375, 0.6352], ["Al", 0.5259, 0.1568, 0.718], ["Al", 0.5833, 0.1775, 0.6578], ["O", 0.8495, 0.8582, 0.9183], ["Al", 0.2209, 0.4296, 0.8783], ["O", 0.4985, 0.0137, 0.6373], ["Al", 0.3559, 0.8174, 0.7348], ["O", 0.6801, 0.8496, 0.6353], ["O", 0.9234, 0.1147, 0.8237], ["O", 0.8868, 0.0351, 0.7452], ["Al", 0.9571, 0.8328, 0.8173], ["O", 0.1483, 0.8243, 0.6364], ["Al", 0.1076, 0.1776, 0.8228], ["O", 0.0247, 0.687, 0.6883], ["O", 0.4409, 0.204, 0.7461], ["O", 0.1618, 0.3464, 0.9649], ["Al", 0.3606, 0.1692, 0.896], ["O", 0.3534, 0.6657, 0.7157], ["O", 0.6654, 0.851, 0.9647], ["Al", 0.9282, 0.9912, 0.7095], ["Al", 0.4797, 0.8168, 0.9433], ["Al", 0.793, 0.9752, 0.9375], ["O", 0.4134, 0.9614, 0.7091], ["Al", 0.2722, 0.9933, 0.8381], ["O", 0.3182, 0.1753, 0.6351], ["Al", 0.5233, 0.5321, 0.9004], ["O", 0.8373, 0.6552, 0.6374], ["O", 0.4229, 0.3508, 0.9125], ["O", 0.3537, 0.6535, 0.9669], ["O", 0.7897, 0.9468, 0.685], ["O", 0.6476, 0.3374, 0.9639], ["Al", 0.0075, 0.7144, 0.7254], ["Al", 0.2185, 0.878, 0.778], ["Al", 0.6496, 0.3372, 0.8221], ["O", 0.0605, 0.7547, 0.802], ["O", 0.9155, 0.1303, 0.9137], ["Al", 0.3378, 0.1712, 0.7799], ["O", 0.5014, 0.1736, 0.9172], ["La", 0.9402, 0.9999, 0.8762], ["O", 0.4874, 0.4772, 0.634], ["O", 0.9353, 0.5685, 0.8598], ["O", 0.856, 0.1685, 0.9624], ["Al", 0.0081, 0.2983, 0.9352], ["O", 0.0921, 0.0948, 0.6927], ["O", 0.9452, 0.8432, 0.726], ["O", 0.3463, 0.678, 0.6395], ["O", 0.7133, 0.5832, 0.8993], ["O", 0.9213, 0.5758, 0.751], ["O", 0.656, 0.9715, 0.7926], ["La", 0.2196, 0.0029, 0.6783], ["O", 0.383, 0.1348, 0.8605], ["Al", 0.8471, 0.0013, 0.6492], ["O", 0.4136, 0.5329, 0.8709], ["Al", 0.8489, 0.6969, 0.9264], ["O", 0.3557, 0.4089, 0.6834], ["Al", 0.9693, 0.5637, 0.7878], ["O", 0.327, 0.1593, 0.9649], ["O", 0.0133, 0.0087, 0.9646], ["Al", 0.7971, 0.2714, 0.7103], ["La", 0.6131, 0.4889, 0.6786], ["O", 0.3073, 0.7643, 0.9217], ["O", 0.4662, 0.2002, 0.6824], ["O", 0.6621, 0.3315, 0.6362], ["O", 0.2439, 0.2599, 0.7968], ["Al", 0.4905, 0.2955, 0.9448], ["Al", 0.9675, 0.9357, 0.7609], ["O", 0.4453, 0.7172, 0.8273], ["Al", 0.9975, 0.6648, 0.6513], ["O", 0.5798, 0.8626, 0.7359], ["Al", 0.5046, 0.6703, 0.7368], ["O", 0.4881, 0.6383, 0.7748], ["O", 0.6268, 0.4548, 0.8467], ["O", 0.7911, 0.4638, 0.7995], ["O", 0.5083, 0.3187, 0.7977], ["O", 0.1617, 0.8534, 0.9637], ["O", 0.171, 0.2834, 0.8551], ["O", 0.6942, 0.2097, 0.8352], ["O", 0.1581, 0.5545, 0.8707], ["O", 0.6965, 0.3667, 0.7119], ["Al", 0.1472, 0.7052, 0.9419], ["O", 0.4602, 0.4533, 0.9646], ["Al", 0.7421, 0.0756, 0.8261], ["Al", 0.1153, 0.6382, 0.8391], ["La", 0.695, 0.1677, 0.8952], ["O", 0.2412, 0.821, 0.8494], ["O", 0.9939, 0.9936, 0.6349]]}, "definitions": "The barrier for holes is the channel's valence edge less the insulator's, and that for electrons is the insulator's conduction edge less the channel's. By our own rule, the glass's valence edge passes over one filled level for every 20 anions, which in oxides usually puts it 0.2 to 0.7 eV under the highest, and with nitrogen can put it further. Its conduction edge passes over up to as many empty levels that are spread over fewer than ten atoms.", "run_times": ["r²SCAN and HSE06 on the channel's crystal (8 atoms): 8 s on 16 vCPUs (Intel Xeon).", "melt, quench and vibrations of the glass with PET-MAD, 6 runs (115 atoms): 1,783 to 2,730 s each on 4 vCPUs (AMD EPYC).", "r²SCAN relaxation of the glass in the DFT code, 6 runs (115 atoms): 101 to 402 s each on 16 vCPUs (AMD EPYC, Intel Xeon).", "levels of the glass in the DFT code, once with HSE06 and twice with dielectric-dependent PBE0, 6 runs (115 atoms): 206 to 384 s each on 16 vCPUs (AMD EPYC, Intel Xeon).", "melt and quench of the insulator on the channel with PET-MAD, 10 runs (290 atoms): 1,241 to 2,202 s each on 16 vCPUs (AMD EPYC).", "r²SCAN relaxation of the stack in the DFT code, 10 runs (386 atoms): 205 to 325 s each on 16 vCPUs (AMD EPYC, Intel Xeon)."]}